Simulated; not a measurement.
{"formula": "Sc7Ag2Te2", "space_group": "Imm2", "property": "electric field gradients and quadrupole couplings", "method": {"name": "r²SCAN", "program": "dft", "known_error": "In our tests on 74 crystals, none a known magnet or with a U, 83 quadrupole couplings lay typically 10% from the measured ones, but small ones can be far off, and in four salts with nearly degenerate d orbitals Fe's Mössbauer splittings were mostly 1.6 to 3 times too large."}, "notes": ["The gradients are for atoms at rest. Vzz is the tensor's principal value of largest size. A coupling is the size of eQVzz/h, for the isotope's tabulated quadrupole moment Q (Stone, IAEA, INDC(NDS)-0833, 2021). A site's number counts its element's sites in the structure's order.", "Spin–orbit coupling is left out, which can move the gradients at and beside Te. In our tests it moved some heavy elements' by next to nothing, and Bi's in Bi₂Se₃ by over half.", "The gradients are those of the magnetic state, whose order, uneven filling of the orbitals or slight distortion can give a site a gradient or an asymmetry that the structure's symmetry forbids. Where it makes a site's atoms differ, the largest is given. An NQR line leaves out the hyperfine field of that order, which would split it."], "caution": "Some of these results are doubtful; see the notes after them.", "structure": {"cell": {"a": 3.893, "b": 14.423, "c": 9.145}, "sites": [["Sc", "2a", 0, 0, 0], ["Sc", "4d", 0, 0.1245, 0.4124], ["Sc", "4d", 0, 0.3147, 0.6291], ["Sc", "4d", 0, 0.3581, 0.2586], ["Ag", "4d", 0, 0.2341, 0.9336], ["Te", "2a", 0, 0, 0.6658], ["Te", "2b", 0, 0.5, 0.7596]], "relaxed_in": "r²SCAN", "starting_structure": "a guess, made by putting other elements into a structure that a learned potential had relaxed, and scaling its cell"}, "values": {"sites": {"Sc1": {"Vzz_1e21_V_per_m2": 2.22, "asymmetry": 0.87, "Vzz_axis": "along c (towards a neighbouring Te)", "isotope": "45Sc", "quadrupole_coupling_size_MHz": 11.8, "highest_NQR_line_MHz": 2.33}, "Sc2": {"Vzz_1e21_V_per_m2": -2.14, "asymmetry": 0.06, "Vzz_axis": "along b", "isotope": "45Sc", "quadrupole_coupling_size_MHz": 11.4, "highest_NQR_line_MHz": 2.44}, "Sc3": {"Vzz_1e21_V_per_m2": 2.13, "asymmetry": 0.28, "Vzz_axis": "along b", "isotope": "45Sc", "quadrupole_coupling_size_MHz": 11.3, "highest_NQR_line_MHz": 2.41}, "Sc4": {"Vzz_1e21_V_per_m2": -0.75, "asymmetry": 0.02, "Vzz_axis": "at 47° to its shortest bond (to Ag)", "isotope": "45Sc", "quadrupole_coupling_size_MHz": 3.98, "highest_NQR_line_MHz": 0.854}, "Ag": {"Vzz_1e21_V_per_m2": 7.18, "asymmetry": 0.68}, "Te1": {"Vzz_1e21_V_per_m2": -7.06, "asymmetry": 0.31}, "Te2": {"Vzz_1e21_V_per_m2": -0.98, "asymmetry": 0.73}}}, "ground_state": {"method": "r²SCAN", "program": "dft", "energy_above_hull_meV_per_atom": 32, "magnetic_order": "ferromagnetic"}, "notes_on_the_results": {"notes": ["At Ag, Te1 and Te2, a coarser mesh of k-points may change the gradient by up to a quarter, or by 0.04 × 10²¹ V/m² where it is small.", "Where the asymmetry is near 1, Vzz's sign and axis say little.", "The remaining notes are on the crystal's structure and ground state.", "DFT often gives a metal weak moments that the real one lacks, so this one's may not be real."]}, "run_times": {"this_property": ["r²SCAN single point with electric field gradients, 2 runs (11 atoms, spin-polarised): 74 s (400 k-points) and 2.9 min (864 k-points) on 16 vCPUs (AMD EPYC)."]}}